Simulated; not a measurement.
{"formula": "Y2Au2Sn", "space_group": "P4_2/mnm", "property": "orbital make-up of the electronic states", "method": {"name": "r²SCAN, with Löwdin's projections of the states", "program": "our DFT code", "known_error": "In our tests on 61 crystals, our DFT code and VASP agreed within 0.05 eV on a centre and 1 point on a share nine times in ten, but another choice of orbitals often changes a share by 10 to 60% of itself, and typically moves a centre by 0.1 eV, or by 0.3 for an early metal's d and 0.7 for a metal's p."}, "notes": ["Our DFT code projects the states on free atoms' orbitals, made orthogonal by Löwdin's method, and our own script averages over energy, so counts and shares are approximate.", "A shell's centre is the mean energy of the middle 80% of its filled states, over all its element's atoms, and its marks are the means around their 10% and 90% points. Its count includes its share of the bonds, so a formally empty shell has one too.", "Energies are from the Fermi level, and states are counted down to −12 eV, or −17 for Y 4d, Sn 5s and Sn 5p. A shell may have gaps between its marks, so its centre is a mean and needn't be a level. Weight in a distant band can pull a mark far out, and the centre too.", "Densities of states are of both spins, and are converged to about 5%, except beside narrow peaks and in dips. Those at the Fermi level are averaged over about 0.1 eV, so beside a steep edge they take in its tail.", "The rest of the states lies in shells that aren't named, such as most elements' outer s, or in no orbital, as between the atoms. Most metals' empty p shells aren't projected on, so their neighbours' counts and shares take in part of that weight.", "The d shell of Y is wide enough to take in part of the neighbours' states, so its weight in the filled states and at the Fermi level can be too high.", "These states are calculated without spin–orbit coupling, which would split Au 5d and Sn 5p."], "caution": "The crystal's structure or ground state is in some doubt; see the notes after the results.", "structure": {"cell": {"a": 7.863, "c": 7.554}, "sites": [["Y", "4f", 0.1611, 0.1611, 0], ["Y", "4g", 0.3192, 0.6808, 0], ["Au", "8j", 0.3729, 0.3729, 0.2285], ["Sn", "4d", 0, 0.5, 0.25]], "relaxed_in": "r²SCAN", "starting_structure": "a calculated one from the Materials Project"}, "values": {"filled_shells": {"Y 4d": {"electrons_per_atom": 2.1, "centre_eV": -2.76, "lower_mark_eV": -6.4, "upper_mark_eV": -0.3}, "Au 5d": {"electrons_per_atom": 9.6, "centre_eV": -5.28, "lower_mark_eV": -6.2, "upper_mark_eV": -4.3}, "Sn 5s": {"electrons_per_atom": 1.5, "centre_eV": -7.48, "lower_mark_eV": -8.9, "upper_mark_eV": -3.2}, "Sn 5p": {"electrons_per_atom": 3.0, "centre_eV": -2.68, "lower_mark_eV": -5.8, "upper_mark_eV": -0.7}}, "states_at_the_fermi_level_per_eV_per_atom": 0.33, "mean_states_per_eV_per_atom_in_ranges_from_the_fermi_level": {"−1.5 to 0 eV": 0.5, "−0.3 to 0 eV": 0.42, "0 to 0.3 eV": 0.4, "0 to 1.5 eV": 0.56}, "shares_at_the_fermi_level_percent": {"Y 4d": 55, "Sn 5p": 16, "Au 5d": 4, "Sn 5s": 2, "the rest": 23}, "states_at_the_fermi_level_per_eV_per_atom_of_its_element": {"Y 4d": 0.46, "Au 5d": 0.037, "Sn 5s": 0.028, "Sn 5p": 0.27}}, "ground_state": {"method": "r²SCAN", "program": "our DFT code", "energy_above_hull_meV_per_atom": 40, "magnetic_order": "none"}, "notes_on_the_results": {"notes": ["Within 1.5 eV of the Fermi level the density of states, per eV and atom and averaged over about 0.1 eV, is highest (0.97) at +1.25 eV. Within 1.5 eV of the Fermi level it is lowest (0.31) at −0.05 eV.", "The remaining notes are on the crystal's structure and ground state.", "Learned potentials relaxed some other structures of this formula and put them higher, and DFT didn't calculate them, so one may still be lower."]}, "run_times": {"this_property": ["Our DFT code, r²SCAN single point with density of states (20 atoms, 5×5×5 k-mesh, 9×9×9 k-mesh for the density of states): 50 s on 16 vCPUs (AMD EPYC)."]}}